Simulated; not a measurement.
{"formula": "BaMnO3", "space_group": "P6_3/mmc", "property": "each d shell's own U and V, and the gap and moments with them", "method": {"name": "linear response for U and V in r²SCAN, starting from the crystal as relaxed in r²SCAN+U (U = 1.7 eV on Mn)", "program": "dft", "settings": {"element": "Mn"}, "run_in": "r²SCAN+U+V", "as_run": ["The DFT code calculated U and V by linear response in r²SCAN, from small finite shifts of the levels, in the ground state's magnetic order and with no atom moved, and repeated that until they were self-consistent."], "by_quantity": ["band gap, spin moment of Mn: r²SCAN with its own U and V"], "in_general": "U, the repulsion within a d shell, and V, that with the ligands' p shells, come from their occupations' response to shifted levels, self-consistently in r²SCAN, on the ground state's structure and magnetic order. A U belongs to its functional and orbitals, here the 2+ ions'. Gaps missed measured ones by 0.4 eV on average in chlorides, bromides and chalcogenides, and 1 in oxides. MnF₂'s is over 3 eV too narrow. The DFT code calculates the states, their responses and each U and V. Our own scripts take means, gaps and orbitals' shares from its outputs, and the middle of any V that it gives only as a range.", "caveats": ["U and V are calculated, but the orbitals on which they act were chosen here partly for giving gaps nearer to some measured ones, perhaps including this crystal's."]}, "notes": ["The DFT code calculated U and V by linear response in r²SCAN, from small finite shifts of the levels, in the ground state's magnetic order and with no atom moved, and repeated that until they were self-consistent."], "structure": {"cell": {"a": 5.715, "c": 4.842}, "sites": [["Ba", "2c", "1/3", "2/3", 0.25], ["Mn", "2a", 0, 0, 0], ["O", "6h", 0.8517, 0.7034, 0.25]], "relaxed_in": "r²SCAN+U (U = 1.7 eV on Mn)", "starting_structure": "a calculated one from the Materials Project"}, "values": {"mean_U_by_linear_response_in_r²SCAN_in_eV": 6.76, "mean_V_to_the_ligands_by_linear_response_in_r²SCAN_in_eV": 1.17, "band_gap_by_r²SCAN+U+V_in_eV": 3.01, "band_gap_by_r²SCAN+U_with_its_own_U_and_no_V_in_eV": 2.25, "largest_moment_of_an_atom_by_r²SCAN+U+V_in_μB": 2.78}, "notes_on_the_results": {"notes": ["U: Mn 6.76 eV. V: Mn–O 1.17 eV at 1.90 Å.", "Even in the doubled cell that was used, the shifted atom repeats every 9.7 Å, so U and V may not have fully converged.", "Raising the d levels of one Mn atom drives electrons out of its shell at 0.256 per eV with the potential held, and at 0.0975 once the other electrons have responded. U is roughly the difference of those two rates' reciprocals.", "Occupations of the natural d orbitals, out of 1: Mn, 4.93 electrons, majority 1.00 × 3, 0.53 × 2 and minority 0.30 × 2, 0.09 × 3.", "Band gap: U and V give 3.01 eV, the same U alone gives 2.25 eV, and plain r²SCAN gives 2.69 eV.", "Moments within atomic spheres, with U and V, with the same U alone and with neither, in turn: Mn 2.78, 2.99 and 2.41 μB.", "Within 0.3 eV of the k-mesh's band edges, the valence band is 97% O p, and the conduction band 47% Mn d and 43% O p. Here d is counted on the 2+ ions' orbitals. So large a U sinks the filled d levels too far: the top came out mostly O p even in oxides whose real top is a 3d shell's, such as LiCoO₂, so this can't show whether the real top is d or p."]}, "run_times": {"this_calculation": ["r²SCAN+U+V self-consistent Hubbard parameters by finite-difference linear response in the cell and a supercell, with ground states and bands (160 atoms, 2 k-points, spin-polarised): 1.8 h on 60 vCPUs (Intel Xeon)."]}}